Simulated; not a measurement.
{"formula": "Cu2MgSiTe4", "space_group": "I-42m", "property": "Bader charges", "method": {"name": "r²SCAN+rVV10, with Bader's analysis of the density", "program": "our DFT code", "known_error": "In our tests on over 100 crystals, our DFT code's and VASP's mean charges of an element differed by 0.01 e in the median, and by about 0.3 e at most, in perchlorates, where our DFT code's match a calculation with all the electrons."}, "notes": ["A Bader charge is not an oxidation state: in a salt it's usually smaller, and in an alloy it also counts how the atoms share the space.", "Our own script averages the atoms' charges, and gives any maximum of the density on a bond between two like atoms of a non-metal or metalloid to those atoms.", "The values leave out spin–orbit coupling.", "The remaining notes are on the crystal's structure and ground state.", "r²SCAN+rVV10 puts Cu's and Ag's filled d levels too high, so such a compound's gap is typically 0.6 to 1.1 eV too narrow, and can close.", "With spin–orbit coupling a gap in r²SCAN+rVV10 is usually too narrow, so it needn't be nearer the real one than the gap without."], "values": {"mean_charges_e": {"Cu": 0.21, "Mg": 1.59, "Si": 0.82, "Te": -0.7}, "mean_basin_volumes_Å3": {"Cu": 16.9, "Mg": 7.8, "Si": 17.1, "Te": 40.1}}, "structure": {"cell": {"a": 6.11, "c": 11.741}, "sites": [["Cu", "4d", 0, 0.5, 0.25], ["Mg", "2a", 0, 0, 0], ["Si", "2b", 0, 0, 0.5], ["Te", "8i", 0.232, 0.232, 0.3667]], "relaxed_in": "r²SCAN+rVV10", "starting_structure": "a calculated one, made by putting other elements into a structure from the Materials Project or the Crystallography Open Database and relaxing it with the learned potential PET-OMat"}, "ground_state": {"method": "r²SCAN+rVV10", "program": "our DFT code", "energy_above_hull_meV_per_atom": 25, "magnetic_order": "none"}, "run_times": {"this_property": ["Our DFT code, r²SCAN+rVV10 single point with Bader charges (8 atoms, 200 k-points): 29 s on 4 vCPUs (Intel Xeon)."]}}